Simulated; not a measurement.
{"formula": "Rb8Au5Br", "space_group": "I-4", "property": "Bader charges", "method": {"name": "r²SCAN, with Bader's analysis of the density", "program": "our DFT code", "known_error": "In our tests on over 100 crystals, our DFT code's and VASP's mean charges of an element differed by 0.01 e in the median, and by about 0.3 e at most, in perchlorates, where our DFT code's match a calculation with all the electrons."}, "notes": ["A Bader charge is not an oxidation state: in a salt it's usually smaller, and in an alloy it also counts how the atoms share the space.", "Our own script averages the atoms' charges, and gives any maximum of the density on a bond between two like atoms of a non-metal or metalloid to those atoms.", "Electrons between the atoms, as in an electride, count as an atom's unless the density has a maximum there.", "The values leave out spin–orbit coupling."], "structure": {"cell": {"a": 10.363, "c": 10.33}, "sites": [["Rb", "8g", 0.0735, 0.1753, 0.2987], ["Rb", "8g", 0.0753, 0.3248, 0.9475], ["Au", "2a", 0, 0, 0], ["Au", "8g", 0.127, 0.2499, 0.622], ["Br", "2c", 0, 0.5, 0.25]], "relaxed_in": "r²SCAN", "starting_structure": "a calculated one from the Alexandria database"}, "values": {"mean_charges_e": {"Rb": 0.74, "Au": -1.01, "Br": -0.87}, "mean_basin_volumes_Å3": {"Rb": 30.7, "Au": 52.3, "Br": 47.7}}, "ground_state": {"method": "r²SCAN", "program": "our DFT code", "energy_above_hull_meV_per_atom": 36, "magnetic_order": "none"}, "notes_on_the_results": {"notes": ["The remaining notes are on the crystal's structure and ground state.", "The ground state's Fermi level lies about 0.2 eV above a gap of about 2.9 eV, with 2 electrons between them for every 14 atoms."]}, "run_times": {"this_property": ["Our DFT code, r²SCAN single point with Bader charges (14 atoms, 192 k-points): 40 s on 16 vCPUs (Intel Xeon)."]}}